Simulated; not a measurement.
{"formula": "TlEuBr3", "space_group": "Cmcm", "property": "Mössbauer parameters", "of": {"nucleus": "151Eu"}, "method": {"name": "r²SCAN+rVV10", "program": "dft", "known_error": "In our tests its isomer shifts missed 26 measured ones by 1.3 mm/s on average, of a range of 14."}, "notes": ["The parameters are for atoms at rest. Velocities are for the γ ray of 21.54 keV. The coupling is eQVzz, for the ground level's tabulated quadrupole moment Q of +903 mb (Stone, IAEA, INDC(NDS)-0833, 2021).", "The isomer shift is against EuF₃, from the density at the nucleus by a straight line that is fitted to the measured shifts of 26 sites. It spreads the shifts of Eu(II) about half as widely again as they are measured. For Eu(III) it has held only in oxides and a fluoride. Beside Cl and Br, r²SCAN left that ion partly divalent, and its shift 4 mm/s too low. We haven't compared this nucleus's calculated couplings with measured ones.", "Spin–orbit coupling is left out, which can move the gradients at and beside Tl and Eu. In our tests it moved some heavy elements' by next to nothing, and Bi's in Bi₂Se₃ by over half.", "The gradients are those of the magnetic state, whose order, uneven filling of the orbitals or slight distortion can give a site a gradient or an asymmetry that the structure's symmetry forbids.", "The remaining notes are on the crystal's structure and ground state.", "r²SCAN can make the volume of a compound of divalent Eu 5% too small.", "r²SCAN puts europium's filled 4f states too high, so the real gap may be much wider than r²SCAN's.", "The ground state's two gaps alone don't show whether spin–orbit coupling has inverted the bands.", "With spin–orbit coupling a gap in r²SCAN+rVV10 is usually too narrow, unless the bands are inverted, so it needn't be nearer the real one than the gap without.", "r²SCAN+rVV10 can choose the wrong magnetic order, or give one to a crystal that really has none."], "caution": "The crystal's structure or ground state is in some doubt; see the notes after the results.", "values": {"sites": {"Eu": {"isomer_shift_mm_per_s": -13.4, "quadrupole_coupling_mm_per_s": 4.38, "Vzz_1e21_V_per_m2": 3.48, "asymmetry": 0.02, "Vzz_axis": "at 70° to its shortest bond (to Br)"}}}, "structure": {"cell": {"a": 4.388, "b": 13.955, "c": 11.072}, "sites": [["Tl", "4c", 0, 0.2509, 0.25], ["Eu", "4a", 0, 0, 0], ["Br", "4c", 0, 0.9233, 0.25], ["Br", "8f", 0, 0.359, 0.5549]], "relaxed_in": "r²SCAN+rVV10", "starting_structure": "a calculated one, made by putting other elements into a structure from the Materials Project or the Crystallography Open Database and relaxing it with the learned potential PET-OMat"}, "ground_state": {"method": "r²SCAN+rVV10", "program": "dft", "energy_above_hull_meV_per_atom": 32, "magnetic_order": "ferromagnetic", "kind_of_order_is_decided_in_this_method": false}, "notes_on_the_results": {"notes": ["No hyperfine field is given, since in our tests at Eu and Gd its contact part was 3 to 8 times the whole measured field.", "The remaining notes are on the crystal's structure and ground state.", "The magnetic order is undecided, since the lowest states are too close to rank with confidence.", "The gap depends on the order: in r²SCAN+rVV10 and on the same k-points, another state, with opposed spins and no net moment, has a gap that is 0.09 eV wider."]}, "run_times": {"this_property": ["r²SCAN+rVV10 single point with electric field gradients (10 atoms, 160 k-points, spin-polarised): 31 s on 16 vCPUs (Intel Xeon)."]}}